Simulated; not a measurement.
{"formula": "Rb2Y2SnS6", "space_group": "C2/m", "property": "spin–orbit splittings at the band edges", "method": {"name": "r²SCAN with spin–orbit coupling", "program": "dft", "known_error": "In our tests on 11 semiconductors with no atom heavier than tellurium, r²SCAN's split-off energies were typically 5% under the measured ones (in Carrier and Wei, arXiv:cond-mat/0403409), while its gaps are usually too narrow, and its spin splittings have had only one test against measurement (Sakano et al., arXiv:1205.3005)."}, "notes": ["The bands, and so the gap, were made self-consistent with spin–orbit coupling, with no atom moved.", "The crystal has an inversion, which with time reversal keeps every level twofold, so no band's spins are split.", "Coordinates of k are in the reciprocal axes of the conventional cell.", "The remaining notes are on the crystal's structure and ground state.", "The gap in r²SCAN+rVV10 is typically 20 to 30% too narrow, by our tests."], "structure": {"cell": {"a": 6.804, "b": 11.72, "c": 8.138, "beta": 106.76}, "sites": [["Rb", "4g", 0, 0.1712, 0], ["Y", "4h", 0, 0.3329, 0.5], ["Sn", "2c", 0, 0, 0.5], ["S", "4i", 0.2489, 0, 0.3138], ["S", "8j", 0.2242, 0.1582, 0.6886]], "relaxed_in": "r²SCAN+rVV10", "starting_structure": "a calculated one from the Alexandria database"}, "values": {"r²SCAN_gap_without_the_coupling_eV": 1.83, "r²SCAN_gap_with_the_coupling_eV": 1.81, "valence_top_at": "Γ", "conduction_bottom_at": "near k = (0.33, 1, −0.17)", "valence_spin_splitting_meV": 0, "valence_spin_splitting_coefficient_α_eV_Å": 0, "conduction_spin_splitting_meV": 0, "conduction_spin_splitting_coefficient_α_eV_Å": 0}, "ground_state": {"method": "r²SCAN+rVV10", "program": "dft", "energy_above_hull_meV_per_atom": 25, "magnetic_order": "none"}, "notes_on_the_results": {"notes": ["Without the coupling, neither edge is a threefold level that lies clear of the other bands, so no split-off energy is given."]}, "run_times": {"this_property": ["r²SCAN single point, 2 runs (11 atoms): 17 s (30 k-points) and 23 s (135 k-points) on 4 vCPUs (Intel Xeon).", "r²SCAN single point with band energies (11 atoms, 30 k-points, bands at 77 k-points): 14 s on 16 vCPUs (Intel Xeon).", "r²SCAN single point with band energies (11 atoms, 30 k-points, bands at 31 k-points): 15 s on 4 vCPUs (Intel Xeon).", "r²SCAN+SOC single point with band energies (11 atoms, 30 k-points, with a search for the band edges over many further k-points): 17 s on 16 vCPUs (Intel Xeon).", "Together these used 12 vCPU-minutes."]}}